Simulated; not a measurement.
{"formula": "Ce3Ga2", "space_group": "P4_2/mnm", "property": "a calculation that gave no result", "of": {"calculation": "relaxation and ground state"}, "method": {"name": "r²SCAN", "program": "dft"}, "structure": {"cell": {"a": 8.394, "c": 7.191}, "sites": [["Ce", "4d", 0, 0.5, 0.25], ["Ce", "4f", 0.157, 0.157, 0], ["Ce", "4g", 0.3041, 0.6959, 0], ["Ga", "8j", 0.38, 0.38, 0.202]], "relaxed_in": null, "starting_structure": "a calculated one from the Materials Project"}, "notes_on_the_results": {"notes": ["The electrons settled in another state when the bands were calculated."]}, "run_times": {"relaxation_and_ground_state": ["r²SCAN single point (20 atoms, 24 k-points, spin-polarised): 4.0 min on 4 vCPUs (AMD EPYC).", "r²SCAN single point, 39 runs (20 atoms, spin-polarised): from 1.9 min to 46 min (both of those: 96 k-points, light settings) on 16 vCPUs, summing to 6.7 h.", "r²SCAN single point, 4 runs (spin-polarised): from 20 min (20 atoms, 96 k-points, light settings) to 39 min (40 atoms, 54 k-points, light settings) on 32 vCPUs (AMD EPYC), summing to 1.8 h.", "r²SCAN relaxation, 2 runs (20 atoms, 5×5×5 k-mesh, spin-polarised): 5.8 min (4 steps) and 15 min (7 steps) on 16 vCPUs (AMD EPYC).", "r²SCAN relaxation, 2 runs (20 atoms, spin-polarised): 39 min (5×5×5 k-mesh, 5 steps) and 58 min (180 k-points, 4 steps) on 32 vCPUs (AMD EPYC).", "r²SCAN single point (20 atoms, 96 k-points, light settings): 27 s on 4 vCPUs (AMD EPYC).", "r²SCAN single point, 20 runs (spin-polarised, light settings): from 32 s (20 atoms, 96 k-points) to 10 min (40 atoms, 75 k-points) on 16 vCPUs (AMD EPYC), summing to 51 min.", "r²SCAN single point, with its SCF unconverged, 5 runs (spin-polarised): from 6.9 min (20 atoms, 96 k-points, light settings) to 2.6 h (20 atoms, 180 k-points) on 16 vCPUs (AMD EPYC), summing to 3.3 h.", "r²SCAN relaxation, with its SCF unconverged, 2 runs (20 atoms, spin-polarised): 10 min (5×5×5 k-mesh) and 19 min (180 k-points) on 16 vCPUs (AMD EPYC).", "r²SCAN single point with band energies, 4 runs (20 atoms, 180 k-points, bands at 114 k-points, spin-polarised): 23 to 40 min each on 32 vCPUs (AMD EPYC), summing to 1.9 h.", "r²SCAN single point with band energies (20 atoms, 180 k-points, bands at 114 k-points, spin-polarised): 2.0 h on 16 vCPUs (AMD EPYC).", "Together these used 391 vCPU-hours."]}}